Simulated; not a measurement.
{"formula": "Ti3Mo3Ga2", "space_group": "R32", "property": "plasma frequency and Fermi velocity", "method": {"name": "r²SCAN", "program": "The DFT code and BoltzTraP2 26.3.1", "known_error": "In our tests on 28 metals, its plasma frequencies missed the measured ones by 13% in the median and were mostly too high, most of all in the magnets Fe and FeSn, at 1.7 and 2.6 times the measured."}, "notes": ["BoltzTraP2 interpolated the bands from 462 irreducible k-points. The sums over the Fermi surface are at 300 K, without spin–orbit coupling. The plasma frequency is Drude's, unscreened. All electrons are taken to have one mean free path λ, which isn't calculated. Correlations that make electrons heavier are left out.", "These are the figures of the magnetic order that is given, and can change much with that order."], "caution": "The crystal's structure or ground state is in some doubt; see the notes after the results.", "values": {"plasma_frequency_eV": 2.62, "rms_fermi_velocity_1e5_m_per_s": 2.11, "resistivity_times_mean_free_path_1e-16_ohm_m2": 16.6, "lowest_plasma_frequency_eV": 2.56, "highest_plasma_frequency_eV": 2.74, "resistivity_times_mean_free_path_along_best_axis_1e-16_ohm_m2": 14.0, "resistivity_times_mean_free_path_along_worst_axis_1e-16_ohm_m2": 18.3, "spin_polarisation_of_current_percent": 3}, "structure": {"cell": {"a": 7.067, "c": 8.584}, "sites": [["Ti", "9d", 0.7358, 0, 0], ["Mo", "9e", 0.2491, 0, 0.5], ["Ga", "6c", 0, 0, 0.2489]], "relaxed_in": "r²SCAN", "starting_structure": "a calculated one from the Open Quantum Materials Database"}, "ground_state": {"method": "r²SCAN", "program": "dft", "energy_above_hull_meV_per_atom": 66, "magnetic_order": "ferromagnetic", "kind_of_order_is_decided_in_this_method": false}, "notes_on_the_results": {"notes": ["The plasma frequency is 2.56 eV in the ab plane and 2.74 along c, with a root mean square of 2.62.", "The resistivity times λ is 18.3 × 10⁻¹⁶ Ω m² in the ab plane and 14.0 along c, with a harmonic mean of 16.6.", "The mean plasma frequency is 1.88 eV for the majority spin and 1.82 eV for the minority spin, which add in squares. In these sums the two spins have 0.55 and 0.37 states per eV and atom, with root-mean-square velocities of 1.96 and 2.30 × 10⁵ m/s. With one relaxation time, the current's spin polarisation is 3%, in favour of the majority spin.", "The remaining notes are on the crystal's structure and ground state.", "The magnetic order is undecided, since the lowest states are too close to rank with confidence. DFT often gives a metal weak moments that the real one lacks, so this one's may not be real."]}, "run_times": {"this_property": ["r²SCAN single point with band energies, 5 runs (8 atoms, 686 k-points, spin-polarised): from 19 s (bands at 88 k-points) to 38 s (bands at 462 k-points) on 16 vCPUs (AMD EPYC), summing to 2.4 min.", "BoltzTraP2, band interpolation and Boltzmann transport, 3 runs (8 atoms): from 5 s (13 bands, 88 irreducible k-points) to 7 s (14 bands, 462 irreducible k-points) on 4 vCPUs (Intel Xeon), summing to 17 s.", "Together these used 40 vCPU-minutes."]}}